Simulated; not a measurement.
{"formula": "ZrCoSb", "space_group": "F-43m", "property": "sound speeds, the Debye temperature, and rough estimates of the thermal conductivity", "method": {"name": "Christoffel's equation for sound, starting from the crystal as relaxed in PBEsol", "program": "dft", "run_in": "PBEsol", "by_quantity": ["Debye temperature, longitudinal speed of sound, transverse speed of sound: PBEsol, from the elastic constants"], "in_general": "The elastic constants, from strained cells in the ground state's own method, give the speeds and the Debye temperature. Cahill's model gives the conductivity of a glass, and Slack's formula a rough one for the crystal, with no scattering calculated and the anharmonicity guessed from Poisson's ratio. In our test on 51 measured crystals, with r²SCAN's elastic constants, Slack's was typically off by a factor of 2.6, either way. The ground state's own program gives the stresses. Our own scripts fit the elastic constants to them, and apply the published formulas."}, "values": {"longitudinal_sound_speed_of_a_polycrystal_in_km/s": 5.65, "shear_sound_speed_of_a_polycrystal_in_km/s": 3.22, "Debye_mean_of_the_sound_speeds_in_km/s": 3.56, "highest_sound_speed_in_any_direction_in_km/s": 5.97, "lowest_sound_speed_in_any_direction_in_km/s": 2.97, "acoustic_impedance_of_a_polycrystal_in_MRayl": 46.7, "Debye_temperature_from_the_elastic_constants_in_K": 403, "least_lattice_thermal_conductivity_at_300_K_by_Cahill's_model_in_W/(m_K)": 0.87, "lattice_thermal_conductivity_at_300_K_by_Slack's_formula_in_W/(m_K)": 33.1}, "structure": {"cell": {"a": 6.022}, "sites": [["Zr", "4a", 0, 0, 0], ["Co", "4c", 0.25, 0.25, 0.25], ["Sb", "4b", 0.5, 0.5, 0.5]], "relaxed_in": "PBEsol", "starting_structure": "a calculated one from the Open Quantum Materials Database"}, "notes_on_the_results": {"notes": ["Sound, from the elastic constants by the DFT code's PBEsol: in a polycrystal 5.65 km/s lengthwise and 3.22 in shear, from a bulk modulus of 150 GPa, a shear modulus of 85.5 GPa and a density of 8.27 g/cm³. Its acoustic impedance is 46.7 MRayl.", "The three waves' speeds in km/s are 5.97, 2.97 and 2.97 along a. Over all directions they range from 2.97 to 5.97.", "Debye temperature: 403 K, from a mean speed of 3.56 km/s, which is over the single crystal's directions and weights the slowest waves most.", "Cahill's model gives 0.87 W/(m K) at 300 K for the conductivity that its lattice would have as a glass, which is roughly the least that it could have.", "Slack's formula gives 33 W/(m K) at 300 K, for 3 atoms in the primitive cell and a Grüneisen parameter of 1.55, which is only guessed from Poisson's ratio, 0.26. No scattering of phonons was calculated."]}, "run_times": {"this_calculation": ["PBEsol relaxation in a fixed cell for the elastic constants, 2 runs (3 atoms, 7×7×7 k-mesh, 3 steps): 8 s each on 4 vCPUs (Intel Xeon)."]}}